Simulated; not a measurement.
{"film": "amorphous In–Ga–Zn oxide (In:Ga:Zn = 2:3:1)", "defect": "one added O", "series": "Added O atoms in amorphous In–Ga–Zn oxide (In:Ga:Zn = 2:3:1), from site to site", "method": "Plane-wave PAW DFT in our DFT code, at the one k-point (¼, ¼, ¼) and at the film's own fixed lattice. r²SCAN found the structures, with the middle of a smooth cutoff at 330 eV in the searches and then at 540 eV. HSE06, DD-PBE0 and HISS are single points at those structures, at 510 eV. DD-PBE0 has 1/ε∞ = 0.282 of exact exchange, by the film's calculated ε∞, and HISS is a double range-separated hybrid. An even number of electrons was relaxed without spin, and then tested for a lower magnetic state in r²SCAN, but in the hybrids only at a peroxide's saddles with a narrow gap. \"HSE06, relaxed\" is no single point, but has each structure converged again in HSE06. At each charge DFT relaxed starting structures about the site. Where a first round of those gave a form of the wanted sort, with an even number of electrons, a learned potential proposed more. The lowest form of that sort was taken, which needn't be the lowest in the cell. Where hops were searched, it then settled, step by step, into any lower minimum that it reaches with its charge kept, either over less than 0.2 eV or, if that minimum is no hop away, by a way no higher than its lowest hop. The film wasn't annealed about it. At −2 the added O is an oxide ion like the rest, and is taken to be the one that is left over when all O are matched to the perfect film's sites by the least movement. At 0 two O are bonded, as a peroxide. The first starts lay within about 3.5 Å of the chosen O, and were followed wherever they relaxed to. The charge −1, which has one hole within 4.2 Å of the added O, was searched from their forms. A single hole counts as trapped if two atoms have at least 0.45 of its spin in r²SCAN, by Hirshfeld's moments. r²SCAN tends to spread a hole, and to distort the film too little about it. It may find none where a hybrid would, and the hybrids' single points may bind one too weakly. That, or a missed form, would make the correlation energy U too low. So a hole was also relaxed in HSE06 directly, with the metals pushed back from one O near the defect, and the spin set there. It began from r²SCAN's lowest minimum, or from the form with no hole, and r²SCAN's starts may include its result. In \"HSE06, relaxed\", levels and comparisons between sites take the lower of the two forms, unless that hole went over 4.2 Å away. Where it's over 0.1 eV the lower, those comparisons leave out the other methods' values that involve this charge, as a film's means always do. They leave out those values in every method where HSE06's hole didn't stay at the defect, and r²SCAN's lies over 0.2 eV above one that spread or went elsewhere. A formation energy has the Fermi level at the same method's conduction edge, counts O from ½O₂ at rest, and has Kumagai and Oba's correction for a charge's images. A level (q/q′) is the Fermi level at which those charges' lowest forms tie. Unless they say otherwise, levels are counted from the same method's conduction edge in the perfect cell, with its atoms at rest, so a positive one is in the band. The valence edge is that cell's highest filled level, and a level under it means that the holes would rather be in the band. Two charges' forms may lie at different places, and what is calculated from both then includes the energy of that move. The edges are from a 2×2×2 mesh through Γ. Electrons that spread over more than a quarter of the atoms are the band's, and give no value. Atoms' charges and spins, lengths and harmonic wavenumbers are r²SCAN's, the last with all but the defect's own atoms held. A free energy adds the ideal gases, those atoms' modes and an O₂'s spin states, less the chosen O's three modes for each O of the film that those atoms include or replace, and no other change in the film's vibrations or edges. To see whether the glass itself had relaxed, each of r²SCAN's forms was undone and relaxed, which can miss a gain. A form one hop away wasn't, and may include one. It's the end of a hop that was recorded, and others may end lower. In, Ga and Zn count as bonded to O, F or N within 2.65, 2.35 and 2.5 Å, and to Cl within 0.35 more. Two anions are bonded within 2.1 Å, or 2.3 with Cl. A metal's count of O leaves out an added O₂. Its bond to O is broken or made if it passes that length by 0.15 Å on both sides. Coordinates are in Å from the middle of the defect's anions, or from the O that has most of a lone hole, as are a form's distances to the chosen site and to other forms. The film's change leaves out any atom that is added or taken out, with its bonds.", "film's_making": "The film is modelled by 8 cubic, periodic and stoichiometric cells of 174 atoms, with no surface and no hydrogen of their own. A learned potential cooled each from a melt, at 10 K/ps from 1,900 to 700 K, at no pressure. r²SCAN relaxed the cells to zero pressure, though a cube keeps a shear stress of about 1 GPa, and aged them: it put a vacancy (neutral, and +2) or a proton at each O, or a hydride beside each metal atom, relaxed, undid that and relaxed again, and kept any form that was over 0.04 eV lower with no O–O or metal–metal bond. A wider search can still find lower ones. A sputtered or ALD film isn't made so, and its structure may differ.", "known_errors": "At 30 sites of ten such defects in three compositions, r²SCAN's search was repeated with up to twice the starts and other random shakes. Of their 55 forms, 51 kept their energy within 0.05 eV. The other four differed by 0.3 to 0.5 eV (20 to 35% of r²SCAN's mean gap), two each way, so a search can miss a lower form. In cells four times as large, relaxed again in r²SCAN at the lower cutoff and with no new search, 55 formation energies moved by 0.13 eV, and 39 levels by 0.12 (root mean squares; both about 9% of that gap). Those of charged added O, of two holes and of two trapped electrons moved by up to 0.5. At the same structures, 16 r²SCAN levels differed in VASP by 0.04 eV, and 47 formation energies by 0.08 (root mean squares; 3 and 6% of that gap). From each method's conduction edge, 27 two-electron levels of added O, and of N, F or Cl in an O's place, lay on average 0.60 eV higher in r²SCAN than in the RPA with G₀W₀'s edge, and 0.42 higher in HSE06 (20 and 14% of G₀W₀'s gap). DD-PBE0's and HISS's differed from the RPA's by 2 and 4% of it (root mean squares).", "lab_check": "No energy or level of this defect in an amorphous film was compared with a measurement, so those and their trends with composition are unchecked. We found no sound measured energy of a peroxide of In, Ga or Zn. In crystals, the enthalpies of making Li₂O₂, SrO₂ and BaO₂ from their metals' oxides and O₂ were compared with measured ones, at 298 K and with r²SCAN's harmonic modes. HSE06's were too high by 0.29 eV for each added O (a root mean square; 49% of their size), which misses our bar of 0.2 eV, DD-PBE0's by 49%, HISS's by 41% and r²SCAN's by 27%. HSE06's changes between metals were off by 17% of the measured changes, within our bar of 50%. HSE06's gap of amorphous InGaZnO₄ is 21% under measured ones, and DD-PBE0's and HISS's are 8 to 9% over.", "cell": {"atoms": "In24 Ga36 Zn12 O102", "side_Å": 13.03, "film's_density_g/cm³": 5.81}, "site": "cell 1, site 82, an O that was chosen at random, apart from its cell's others", "cell's_gap_eV": {"r²SCAN": 1.36, "HSE06": 2.52, "DD-PBE0": 3.54, "HISS": 3.45, "HSE06, relaxed": 2.57}, "calculated_static_permittivity_in_the_correction": 12.9, "charges": [{"charge": "0", "starting_structures": "45", "it_is": "a peroxide ion", "bonds": ["O–O at 1.532 Å"], "its_anions": [{"atom": "O", "its_metals_(and_how_many_O_each_has)": "Ga at 1.91 Å (4 O), In at 2.13 Å (6 O)", "Bader_charge_e": -0.76}, {"atom": "O", "its_metals_(and_how_many_O_each_has)": "Zn at 2.05 Å (5 O), In at 2.25 Å (6 O), In at 2.62 Å (7 O)", "Bader_charge_e": -0.69}], "from_the_chosen_site_Å": 2.34, "film's_change": {"furthest_move": "O by 0.34 Å"}, "atoms_within_3.5_Å_xyz": "O 0.22 0.06 0.73; O -0.22 -0.06 -0.73; In 1.94 0.50 -0.44; Zn -1.37 -1.69 -0.26; Ga -1.24 0.39 1.92; O -2.35 -0.16 0.60; O 2.31 -1.53 -0.36; In -2.37 1.31 -1.32; O -1.02 2.77 -0.73; O -0.32 -3.12 0.68; O 2.16 2.32 0.70; O 1.90 1.68 -2.15; O 1.94 -1.08 2.53; In 1.73 -2.75 1.22; O -1.38 2.09 2.44", "its_own_atoms'_wavenumbers_cm⁻¹": [812, 602, 447, 294, 220, 167], "formation_energy_eV": {"r²SCAN": 0.86, "HSE06": 1.1, "DD-PBE0": 1.09, "HISS": 1.03, "HSE06, relaxed": 1.09}, "to_add_for_a_free_energy_eV": {"against": "0.2 bar of O₂"}}, {"charge": "−1", "starting_structures": "8, of which 6 spread the hole over many atoms", "its_anions": [{"atom": "O", "its_metals_(and_how_many_O_each_has)": "Zn at 1.98 Å (5 O), In at 2.21 Å (6 O), In at 2.33 Å (7 O), In at 2.50 Å (6 O)", "Bader_charge_e": -1.0, "spin": 0.51}], "atoms_with_at_least_0.1_of_the_hole's_spin": [{"atom": "O", "its_metals_(and_how_many_O_each_has)": "Zn at 1.98 Å (5 O), In at 2.21 Å (6 O), In at 2.33 Å (7 O), In at 2.50 Å (6 O)", "Bader_charge_e": -1.0, "spin": 0.51, "is_the_defect's_own_atom": true}, {"atom": "O", "its_metals_(and_how_many_O_each_has)": "Ga at 1.84 Å (4 O), In at 2.11 Å (6 O), Zn at 2.29 Å (5 O)", "Bader_charge_e": -1.11, "spin": 0.35, "from_the_first_Å": 2.44, "is_the_defect's_own_atom": false}], "from_the_chosen_site_Å": 2.64, "film's_change": {"furthest_move": "O by 0.52 Å", "move_over_0.5_Å": "1 O"}, "atoms_within_3.5_Å_xyz": "O 0.00 0.00 0.00; Zn -0.72 -1.55 1.01; In 1.97 0.45 0.88; In -1.99 1.21 -0.08; O 0.63 -0.27 2.35; In 0.67 1.07 -2.16; O -1.34 0.65 -2.11; O -1.97 -0.18 1.86; O 1.45 -1.07 -2.22; O 2.20 1.61 -0.87; O -0.74 2.74 0.56; O -1.27 -2.68 -0.56; O 2.49 -1.59 0.87; Ga -0.87 0.32 3.23; In 0.33 -2.78 -1.87", "formation_energy_eV": {"r²SCAN": 0.07, "HSE06": 0.38, "DD-PBE0": -0.05, "HISS": -0.03, "HSE06, relaxed": 0.33}, "of_which_the_images'_correction_in_r²SCAN_eV": 0.12, "the_hole_as_it_relaxed_in_HSE06_directly,_with_that_method's_lengths_and_spins": {"its_anions": [{"atom": "O", "its_metals_(and_how_many_O_each_has)": "Zn at 2.01 Å (4 O), In at 2.12 Å (6 O), In at 2.25 Å (7 O), In at 2.36 Å (6 O)", "spin": 0.08}], "atoms_with_at_least_0.1_of_the_hole's_spin": [{"atom": "O", "its_metals_(and_how_many_O_each_has)": "In at 2.16 Å (7 O), In at 2.24 Å (6 O), In at 2.27 Å (6 O)", "spin": 0.72, "is_the_defect's_own_atom": false}, {"atom": "O", "its_metals_(and_how_many_O_each_has)": "In at 2.07 Å (6 O), Zn at 2.09 Å (5 O), In at 2.16 Å (6 O), In at 2.19 Å (6 O)", "spin": 0.14, "from_the_first_Å": 2.53, "is_the_defect's_own_atom": false}], "from_the_chosen_site_Å": 2.55, "from_the_other_charges'_forms_Å": {"0": 1.2, "−2": 0.2}, "film's_change": {"furthest_move": "O by 1.27 Å", "move_over_0.5_Å": "3 O", "bonds_broken": "1 In–O, 1 Ga–O and 1 Zn–O", "bonds_made": "2 Ga–O"}, "formation_energy_eV": {"HSE06, relaxed": 0.61}}}, {"charge": "−2", "starting_structures": "39", "it_is": "an oxide ion", "its_anions": [{"atom": "O", "its_metals_(and_how_many_O_each_has)": "Zn at 1.96 Å (4 O), In at 2.11 Å (6 O), In at 2.26 Å (7 O), In at 2.34 Å (6 O)", "Bader_charge_e": -1.28}], "from_the_chosen_site_Å": 2.66, "film's_change": {"furthest_move": "O by 1.28 Å", "move_over_0.5_Å": "3 O", "bonds_broken": "1 Zn–O", "bonds_made": "1 Ga–O"}, "atoms_within_3.5_Å_xyz": "O 0.00 0.00 0.00; Zn -0.75 -1.61 0.84; In 1.79 0.41 1.04; In -1.95 1.14 -0.12; In 0.64 0.91 -2.06; O -1.90 -0.27 1.87; O -1.41 0.69 -2.20; O 2.16 1.56 -0.80; O -0.78 2.72 0.53; O 1.41 -1.17 -2.27; O 2.40 -1.60 0.93; O -1.36 -2.70 -0.70; O 0.87 -0.40 3.00; Ga -0.86 0.23 3.28", "its_own_atoms'_wavenumbers_cm⁻¹": [520, 456, 336], "formation_energy_eV": {"r²SCAN": -1.01, "HSE06": -1.01, "DD-PBE0": -1.85, "HISS": -1.77, "HSE06, relaxed": -1.07}, "of_which_the_images'_correction_in_r²SCAN_eV": 0.42, "to_add_for_a_free_energy_eV": {"against": "0.2 bar of O₂", "100 °C": 0.39}}], "between_the_charges'_forms_in_r²SCAN_Å": {"0 and −1": 1.3, "0 and −2": 1.3, "−1 and −2": 0.1}, "levels_from_the_conduction_edge_eV": {"(0/−2)": {"r²SCAN": -0.93, "HSE06": -1.05, "DD-PBE0": -1.47, "HISS": -1.4, "HSE06, relaxed": -1.08}, "(0/−1)": {"r²SCAN": -0.79, "HSE06": -0.72, "DD-PBE0": -1.14, "HISS": -1.06, "HSE06, relaxed": -0.76}, "(−1/−2)": {"r²SCAN": -1.08, "HSE06": -1.38, "DD-PBE0": -1.8, "HISS": -1.74, "HSE06, relaxed": -1.4}}, "those_levels_over_the_valence_edge_eV": {"(0/−2)": {"r²SCAN": 0.42, "HSE06": 1.47, "DD-PBE0": 2.07, "HISS": 2.04, "HSE06, relaxed": 1.49}, "(0/−1)": {"r²SCAN": 0.57, "HSE06": 1.8, "DD-PBE0": 2.41, "HISS": 2.38, "HSE06, relaxed": 1.81}, "(−1/−2)": {"r²SCAN": 0.28, "HSE06": 1.14, "DD-PBE0": 1.74, "HISS": 1.71, "HSE06, relaxed": 1.17}}, "correlation_energy_U,_the_second_electron's_level_less_the_first's_eV": {"r²SCAN": -0.29, "HSE06": -0.66, "DD-PBE0": -0.67, "HISS": -0.67, "HSE06, relaxed": -0.64}, "stablest_of_these_charges_at_the_conduction_edge,_before_any_hop": {"r²SCAN": "−2", "HSE06": "−2", "DD-PBE0": "−2", "HISS": "−2", "HSE06, relaxed": "−2"}, "those_methods_agree_on_it": true, "note_on_the_runs": "A run of rough relaxations has up to four, with the time of all and the steps of the longest.", "run_times": ["rough r²SCAN relaxations of a search, in our DFT code, 34 runs (174 to 175 atoms): 164 to 1,048 s each on 4 vCPUs (AMD EPYC, Intel Xeon).", "relaxations with a learned potential, and not DFT, 2 runs (175 atoms): 7 to 9 s each on one shared H100.", "r²SCAN relaxation and single point, in our DFT code, 3 runs (175 atoms): 213 to 845 s each on 8 vCPUs (AMD EPYC, Intel Xeon).", "single points in HSE06, DD-PBE0, HISS, with the search for lower states, in our DFT code, 3 runs (175 atoms): 44 to 130 s each on one H100.", "HSE06 relaxation and single point, in our DFT code, 4 runs (175 atoms): 29 to 63 s each on one H100.", "r²SCAN force constants by finite differences, in our DFT code, 3 runs (174 to 175 atoms): 170 to 629 s each on 8 vCPUs (AMD EPYC, Intel Xeon).", "the molecule O₂ in each method, in our DFT code (2 atoms): 42 s on one H200.", "rough r²SCAN relaxations of a search, in our DFT code (174 atoms): 13 s on one H200.", "r²SCAN relaxation and single point, in our DFT code (174 atoms): 17 s on one H200.", "single points in HSE06, DD-PBE0, HISS, with the search for lower states, in our DFT code (174 atoms): 57 s on one H200.", "HSE06 relaxation and single point, in our DFT code (174 atoms): 25 s on one H200.", "single points in r²SCAN, HSE06, DD-PBE0, HISS, with the search for lower states, in our DFT code (174 atoms): 138 s on one H200.", "single points in HSE06, with the search for lower states, in our DFT code (174 atoms): 40 s on one H200."]}